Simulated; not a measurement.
{"formula": "Li2Sn(OH)6·2H2O", "space_group": "P2_1/c", "property": "Mössbauer parameters", "of": {"nucleus": "119Sn"}, "method": {"name": "r²SCAN+rVV10", "program": "dft", "known_error": "In our tests its isomer shifts missed 27 measured ones by 0.12 mm/s on average, and its splittings were typically a quarter off, and too large for tin(II)."}, "notes": ["The parameters are for atoms at rest. Velocities are for the γ ray of 23.87 keV. The splitting has the sign of eQVzz, for the excited level's tabulated quadrupole moment Q of −132 mb (Stone, IAEA, INDC(NDS)-0833, 2021).", "The isomer shift is against CaSnO₃ or SnO₂, from the density at the nucleus by a straight line that is fitted to the measured shifts of 27 sites. How well it ranks similar crystals hasn't been tested.", "Spin–orbit coupling is left out, which can move the gradients at and beside Sn. In our tests it moved some heavy elements' by next to nothing, and Bi's in Bi₂Se₃ by over half.", "Where the asymmetry is near 1, the signs and Vzz's axis say little.", "The remaining notes are on the crystal's structure and ground state.", "The gap in r²SCAN+rVV10 is typically 20 to 30% too narrow, by our tests."], "values": {"sites": {"Sn": {"isomer_shift_mm_per_s": 0.06, "quadrupole_splitting_mm_per_s": 0.3, "Vzz_1e21_V_per_m2": -3.17, "asymmetry": 0.94, "Vzz_axis": "at 19° to its shortest bond (to O)"}}}, "structure": {"cell": {"a": 6.043, "b": 10.284, "c": 5.957, "beta": 117.98}, "sites": [["Li", "4e", 0.3274, 0.0665, 0.655], ["Sn", "2a", 0, 0, 0], ["O", "4e", 0.0896, 0.1165, 0.7721], ["O", "4e", 0.2111, 0.1202, 0.3074], ["O", "4e", 0.3261, 0.6057, 0.6051], ["O", "4e", 0.3497, 0.6281, 0.1792], ["H", "4e", 0.0646, 0.6227, 0.8894], ["H", "4e", 0.1507, 0.2103, 0.2885], ["H", "4e", 0.3014, 0.6972, 0.6328], ["H", "4e", 0.3594, 0.6242, 0.3515], ["H", "4e", 0.477, 0.1314, 0.3036]], "relaxed_in": "r²SCAN+rVV10", "starting_structure": "a measured one from the Crystallography Open Database"}, "ground_state": {"method": "r²SCAN+rVV10", "program": "dft", "energy_above_hull_meV_per_atom": 0, "magnetic_order": "none"}, "notes_on_the_results": {"notes": ["By Löwdin's projections, Sn's valence shell holds 0.82 s and 1.42 p electrons, of which the p orbital along the axis of Vzz holds 0.47 electrons, and the two across it 0.47 each on average. These counts move charge from anions to cations, so they compare only between sites with like neighbours, and to about 0.03 electron. In our tests an imbalance of under 0.2 electron followed the gradient poorly. In a few test crystals an s electron was worth about +3.6 mm/s of shift, and a p electron −0.4."]}, "run_times": {"this_property": ["r²SCAN+rVV10 single point with electric field gradients (42 atoms, 132 k-points): 14 s on 16 vCPUs (AMD EPYC).", "r²SCAN+rVV10 single point (42 atoms, 132 k-points): 16 s on 16 vCPUs (AMD EPYC).", "Together these used 8.0 vCPU-minutes."]}}